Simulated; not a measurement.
{"formula": "Ba4Se", "space_group": "Pm-3m", "property": "relaxed structure and formation energy", "method": {"name": "r²SCAN+rVV10", "program": "dft"}, "notes": ["A learned potential took the relaxation's first steps, and DFT finished it. No distortion of lower symmetry was looked for, except any that an order of spins or orbitals brings, so the crystal may be unstable against one.", "The hull is built from a list of measured and predicted phases of these elements, in the same method. Most of those were relaxed by a learned potential and then loosely by DFT, which in a few left the potential's cell as it was.", "The states at the Fermi level are averaged over about 0.1 eV.", "A label such as Ba1 counts that element's sites, in the structure's order.", "The formation energy is relative to bcc Ba and trigonal Se.", "Our list of phases has no other structure of this formula, so none was compared."], "caution": "Some of these results are doubtful; see the notes after them.", "values": {"formation_energy_eV_per_atom": -0.84, "energy_above_hull_meV_per_atom": 118, "cohesive_energy_eV_per_atom": 3.16, "band_gap_eV": 0.0, "states_at_fermi_level_per_eV_per_atom": 1.07, "unenhanced_sommerfeld_coefficient_mJ_per_K2_per_mol_of_atoms": 2.52, "density_g_per_cm3": 3.77, "volume_Å3_per_atom": 55.28, "magnetic_order": "antiferromagnetic", "kind_of_order_is_decided_in_this_method": true, "net_moment_μB_per_formula_unit": 0.0, "dimensions_of_bonding": 3, "is_polar": false, "nearest_neighbours_Å": {"Ba–Se": 3.26, "Ba–Ba": 4.61}, "neighbours": {"Ba1": "12 Ba at 4.61 Å [cuboctahedron]", "Ba2": "2 Se at 3.26 Å (180° apart) and 12 Ba at 4.61 Å", "Se": "6 Ba at 3.26 Å [SeBa₆ octahedron]"}, "lowest_mixture_of_other_formulas": [{"formula": "Ba", "share_of_atoms": 0.6}, {"formula": "BaSe", "space_group": "Fm-3m", "share_of_atoms": 0.4, "formation_energy_eV_per_atom": -2.395, "structure_is_from": "the Materials Project"}], "energy_above_that_mixture_meV_per_atom": 118}, "structure": {"cell": {"a": 6.514}, "sites": [["Ba", "1a", 0, 0, 0], ["Ba", "3c", 0, 0.5, 0.5], ["Se", "1b", 0.5, 0.5, 0.5]], "relaxed_in": "r²SCAN+rVV10", "before_relaxation": {"source": "a calculated one from the Alexandria database", "space_group": "Pm-3m", "cell": {"a": 6.558}, "sites": [["Ba", "1a", 0, 0, 0], ["Ba", "3c", 0, 0.5, 0.5], ["Se", "1b", 0.5, 0.5, 0.5]]}}, "notes_on_the_results": {"notes": ["Only some starts reach its moments, and DFT often gives such a metal moments that the real one lacks, so this one's may not be real."], "on_the_method": {"known_error": "On compounds with a large volume per atom in our tests, it missed measured formation enthalpies by 0.06 eV per atom and volumes by 1.7% on average. Its competing phases and elements may have used any of our builds. Put on one zero, their energies agreed within 0.13 meV per atom in nine of ten, but about one magnetic run in fifty ended in another state."}}, "run_times": {"relaxation_and_ground_state": ["The learned potential PET-MAD, first guess at the structure, which DFT may not use (5 atoms): 14 s on 4 vCPUs (AMD EPYC).", "r²SCAN+rVV10 single point, 7 runs: from 10 s (5 atoms, 128 k-points, light settings) to 30 s (10 atoms, 64 k-points, spin-polarised, light settings) on 4 vCPUs (Intel Xeon), summing to 2.4 min.", "r²SCAN+rVV10 relaxation (5 atoms, 128 k-points, spin-polarised, 4 steps): 35 s on 4 vCPUs (Intel Xeon).", "r²SCAN+rVV10 relaxation, 3 runs: from 7 s (5 atoms, 500 k-points, 4 steps) to 17 s (5 atoms, 500 k-points, spin-polarised, 4 steps) on 16 vCPUs, summing to 33 s.", "r²SCAN+rVV10 single point with band energies (10 atoms, 6×6×6 k-mesh, bands at 32 k-points, spin-polarised): 17 s on 16 vCPUs (Intel Xeon).", "Together these used 26 vCPU-minutes."]}}